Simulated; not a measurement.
{"formula": "Pt7InSi2", "space_group": "I4/mmm", "property": "electric field gradients and quadrupole couplings", "method": {"name": "r²SCAN", "program": "dft", "known_error": "These runs use's own PAW data, which differ from the ground state's."}, "notes": ["The gradients are for atoms at rest. Vzz is the tensor's principal value of largest size. A coupling is the size of eQVzz/h, for the isotope's tabulated quadrupole moment Q (Stone, IAEA, INDC(NDS)-0833, 2021). A site's number counts its element's sites in the structure's order.", "Spin–orbit coupling is left out, which can move the gradients at and beside Pt and In. In our tests it moved some heavy elements' by next to nothing, and Bi's in Bi₂Se₃ by over half."], "caution": "Some of these results are doubtful; see the notes after them.", "values": {"sites": {"Pt1": {"Vzz_1e21_V_per_m2": -7.71, "asymmetry": 0.0, "Vzz_axis": "along c"}, "Pt2": {"Vzz_1e21_V_per_m2": -0.9, "asymmetry": 0.0, "Vzz_axis": "along c"}, "Pt3": {"Vzz_1e21_V_per_m2": -8.35, "asymmetry": 0.37, "Vzz_axis": "at right angles to c"}, "In": {"Vzz_1e21_V_per_m2": 1.73, "asymmetry": 0.0, "isotope": "115In", "quadrupole_coupling_size_MHz": 32.3, "highest_NQR_line_MHz": 5.39}, "Si": {"Vzz_1e21_V_per_m2": 0.45, "asymmetry": 0.0}}}, "structure": {"cell": {"a": 3.992, "c": 19.751}, "sites": [["Pt", "2a", 0, 0, 0], ["Pt", "4d", 0, 0.5, 0.25], ["Pt", "8g", 0, 0.5, 0.1058], ["In", "2b", 0, 0, 0.5], ["Si", "4e", 0, 0, 0.1752]], "relaxed_in": "r²SCAN", "starting_structure": "a calculated one from the Alexandria database"}, "ground_state": {"method": "r²SCAN", "program": "dft", "energy_above_hull_meV_per_atom": 0, "magnetic_order": "none"}, "notes_on_the_results": {"notes": ["By Löwdin's projections in the DFT code, Pt1's d orbitals hold 9.14 electrons, and dxy + dx²−y² − (dxz + dyz)/2 − dz² is +0.02, with z along the axis of Vzz; Pt2's d orbitals hold 9.00 electrons, and dxy + dx²−y² − (dxz + dyz)/2 − dz² is −0.01, with z along the axis of Vzz; Pt3's d orbitals hold 9.04 electrons, and dxy + dx²−y² − (dxz + dyz)/2 − dz² is +0.12, with z along the axis of Vzz. These counts move charge from anions to cations, so they compare only between sites with like neighbours, and to about 0.03 electron. A positive imbalance makes Vzz more positive, but uneven p orbitals, which aren't counted, often outweigh it.", "The gradient at Pt1, Pt2 and Pt3 is what is left of large parts that cancel.", "At In and Si, a coarser mesh of k-points may change the gradient by up to a quarter, or by 0.04 × 10²¹ V/m² where it is small.", "We haven't compared a gradient at Pt1, Pt2 and Pt3 with measurement, so the known error doesn't cover it."]}, "run_times": {"this_property": ["r²SCAN single point with electric field gradients (10 atoms, 2,700 k-points): 2.4 min on 4 vCPUs (Intel Xeon).", "r²SCAN single point with electric field gradients on a coarser k-mesh as a check (10 atoms, 1,152 k-points): 55 s on 4 vCPUs (Intel Xeon).", "r²SCAN single point (10 atoms, 675 k-points): 24 s on 4 vCPUs (AMD EPYC).", "Together these used 15 vCPU-minutes."]}}